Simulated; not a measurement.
{"formula": "AgGaAl4", "space_group": "P2_1/m", "property": "Bader charges", "method": {"name": "r²SCAN, with Bader's analysis of the density", "program": "our DFT code", "known_error": "In our tests on over 100 crystals, our DFT code's and VASP's mean charges of an element differed by 0.01 e in the median, and by about 0.3 e at most, in perchlorates, where our DFT code's match a calculation with all the electrons."}, "notes": ["Sites are numbered by element in the order of the structure's list, and are given only where an element's atoms differ by 0.05 e or more.", "A Bader charge is not an oxidation state: in a salt it's usually smaller, and in an alloy it also counts how the atoms share the space.", "Our own script averages the atoms' charges, and gives any maximum of the density on a bond between two like atoms of a non-metal or metalloid to those atoms.", "Electrons between the atoms, as in an electride, count as an atom's unless the density has a maximum there."], "values": {"mean_charges_e": {"Ag": -0.73, "Ga": -0.69, "Al": 0.36}, "charges_of_unlike_sites_e": {"Al1": 0.45, "Al2": 0.3, "Al3": 0.34}, "mean_basin_volumes_Å3": {"Ag": 20.1, "Ga": 19.4, "Al": 14.7}}, "structure": {"cell": {"a": 4.889, "b": 5.742, "c": 6.995, "beta": 91.13}, "sites": [["Ag", "2a", 0, 0, 0], ["Ga", "2e", 0.1733, 0.25, 0.6561], ["Al", "2e", 0.499, 0.25, -0.0001], ["Al", "2e", 0.8251, 0.25, 0.3361], ["Al", "4f", 0.3312, 0.5002, 0.3322]], "relaxed_in": "r²SCAN", "starting_structure": "a calculated one from the Alexandria database"}, "ground_state": {"method": "r²SCAN", "program": "our DFT code", "energy_above_hull_meV_per_atom": 64, "magnetic_order": "none"}, "run_times": {"this_property": ["Our DFT code, r²SCAN single point with Bader charges (12 atoms, 420 k-points): 13 s on 16 vCPUs (AMD EPYC)."]}}